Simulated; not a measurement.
{"formula": "FePO4", "space_group": "I-4", "property": "refractive index and optical absorption", "method": {"name": "r²SCAN+U by independent particles, moved to HSE06's gap, without excitons, local fields, phonons or spin–orbit coupling", "program": "dft", "known_error": "We have no test on magnets, and in our tests on 54 other crystals with direct gaps over 1.2 eV, it missed the refractive index measured below the gap by 3% on average."}, "notes": ["In a magnet one shift for all transitions is crude, and those within an ion's own shell, which colour many such crystals, are missing.", "The onsets share the error of HSE06's gap. In our tests on 44 magnetic insulators of 3d metals, HSE06 missed the measured gap, mostly an edge of absorption, by 0.7 eV on average, and was usually too wide.", "The remaining notes are on the crystal's structure and ground state.", "In our tests on oxides, the gap in r²SCAN with a U missed measured ones by 0.5 eV on average, and was about as often too wide as too narrow.", "r²SCAN+U can choose the wrong magnetic order, or give one to a crystal that really has none."], "caution": "The crystal's structure or ground state is in some doubt; see the notes after the results.", "structure": {"cell": {"a": 5.107, "c": 7.636}, "sites": [["Fe", "2a", 0, 0, 0], ["P", "2c", 0, 0.5, 0.25], ["O", "8g", 0.1151, 0.281, 0.1361]], "relaxed_in": "r²SCAN+U (U = 2.5 eV on Fe)", "starting_structure": "a calculated one from the Alexandria database"}, "values": {"refractive_index_at_long_wavelengths": 1.61, "electronic_permittivity": 2.59, "refractive_index_at_589_nm": 1.64, "birefringence_at_long_wavelengths": 0.002, "birefringence_at_589_nm": 0.002, "abbe_number": 23, "onset_of_direct_absorption_at_1_per_μm_eV": 4.52, "onset_above_band_gap_eV": 0.04, "onset_of_direct_absorption_at_10_per_μm_eV": 4.55, "direct_absorption_at_589_nm_per_μm": 0, "efficiency_of_an_ideal_solar_cell_0.5_μm_thick_by_direct_absorption_percent": 0.0}, "measured": ["Measured on FePO4 (heterosite, Pnma): refractive index 1.86 (at 589 nm, least principal value, natural mineral, may contain Mn).", "Measured on FePO4 (heterosite, Pnma): refractive index 1.89 (at 589 nm, middle principal value, natural mineral, may contain Mn).", "Measured on FePO4 (phase not stated): refractive index 1.77 (at 589 nm, greatest principal value)."], "ground_state": {"method": "r²SCAN+U", "program": "dft", "energy_above_hull_meV_per_atom": 28, "magnetic_order": "antiferromagnetic"}, "notes_on_the_results": {"notes": ["Every transition is moved up by 1.18 eV, which makes the least direct gap 4.52 eV, as in HSE06. The band gap in HSE06 is 4.48 eV, and without phonons nothing is absorbed between the two.", "The transition across r²SCAN+U's least direct gap is weak: its Kane energy 2|p|²/m is 0.09 eV, as a mean over polarisations (0.13 across c and 0.00 along c). No transition at that point up to 3.0 eV higher has a mean Kane energy of 1 eV. But absorption is strong just above that gap, so the transition across the least direct gap doesn't describe the edge.", "The polarisations' onsets lie close together: their spread, from where one reaches 1 per μm to where all do, is 0.01 eV.", "Up to 12 eV, the mean ε₂, smoothed by 0.1 eV, has peaks of 2.8 at 5.2 eV, 1.5 at 7.0 eV, 0.66 at 9.1 eV and 1.4 at 10.6 eV.", "The remaining notes are on the crystal's structure and ground state.", "The crystal lies 28 meV per atom above another structure of this formula, one from the Materials Project in space group P-1.", "Another structure of this formula, a measured one (COD 1518115) in space group P3_121, lies 11 meV per atom below the crystal."]}, "run_times": {"this_property": ["HSE06 single point with band energies (12 atoms, 32 k-points, bands at 1 k-point, spin-polarised): 29 s on 16 vCPUs (Intel Xeon).", "r²SCAN+U single point with independent-particle optics (12 atoms, 200 k-points, 100-point k-mesh for the optics, 96 bands, k·p interpolation between the k-points, spin-polarised): 61 s on 4 vCPUs (Intel Xeon).", "r²SCAN+U single point with independent-particle optics (12 atoms, 200 k-points, 1 k-point for the optics, 31 empty bands, spin-polarised): 29 s on 4 vCPUs (Intel Xeon).", "Together these used 14 vCPU-minutes."]}}